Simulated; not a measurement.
{"formula": "Sr6BiSb2As", "space_group": "P2_1/c", "property": "electric field gradients and quadrupole couplings", "method": {"name": "r²SCAN+rVV10", "program": "dft", "known_error": "In our tests on 74 crystals, 83 quadrupole couplings of various elements lay typically 10% from the measured ones, and within 25% four times in five, though small ones can be far off."}, "notes": ["The gradients are for atoms at rest. Vzz is the tensor's principal value of largest size. A coupling is the size of eQVzz/h, for the isotope's tabulated quadrupole moment Q (Stone, IAEA, INDC(NDS)-0833, 2021, and for Bi arXiv:2503.19488). A site's number counts its element's sites in the structure's order. The gradients are calculated with harder PAW data than usual, which can change the gradients at elements other than Bi by about a tenth.", "Spin–orbit coupling is left out, which can move the gradients at and beside Bi and Sb. In our tests it moved some heavy elements' by next to nothing, and Bi's in Bi₂Se₃ by over half.", "The remaining notes are on the crystal's structure and ground state.", "Without spin–orbit coupling, the gap in r²SCAN+rVV10 of a compound of Pb, Bi or Po can be far wider than the real one, as it is in PbTe and Bi₂Te₃.", "With spin–orbit coupling a gap in r²SCAN+rVV10 is usually too narrow, so it needn't be nearer the real one than the gap without."], "caution": "Some of these results are doubtful; see the notes after them.", "structure": {"cell": {"a": 8.055, "b": 8.63, "c": 13.895, "beta": 124.68}, "sites": [["Sr", "4e", 0.1277, 0.1787, 0.4353], ["Sr", "4e", 0.2441, 0.6994, 0.4213], ["Sr", "4e", 0.4072, 0.0766, 0.2587], ["Bi", "2a", 0, 0, 0], ["Sb", "4e", 0.2193, 0.0778, 0.745], ["As", "2d", 0.5, 0, 0.5]], "relaxed_in": "r²SCAN+rVV10", "starting_structure": "a calculated one from the Alexandria database"}, "values": {"sites": {"Sr1": {"Vzz_1e21_V_per_m2": -7.88, "asymmetry": 0.61, "isotope": "87Sr", "quadrupole_coupling_size_MHz": 58.1, "highest_NQR_line_MHz": 9.39}, "Sr2": {"Vzz_1e21_V_per_m2": -7.74, "asymmetry": 0.63, "isotope": "87Sr", "quadrupole_coupling_size_MHz": 57.1, "highest_NQR_line_MHz": 9.2}, "Sr3": {"Vzz_1e21_V_per_m2": 7.79, "asymmetry": 0.1, "isotope": "87Sr", "quadrupole_coupling_size_MHz": 57.5, "highest_NQR_line_MHz": 9.57}, "Bi": {"Vzz_1e21_V_per_m2": 24.0, "asymmetry": 0.59, "Vzz_axis": "at 66° to its shortest bond (to Sr)", "isotope": "209Bi", "quadrupole_coupling_size_MHz": 244, "highest_NQR_line_MHz": 39.5}, "Sb": {"Vzz_1e21_V_per_m2": -6.57, "asymmetry": 0.57, "isotope": "121Sb", "quadrupole_coupling_size_MHz": 86.3, "highest_NQR_line_MHz": 24.5}, "As": {"Vzz_1e21_V_per_m2": 4.93, "asymmetry": 0.82, "isotope": "75As", "quadrupole_coupling_size_MHz": 37.1, "highest_NQR_line_MHz": 20.5}}}, "ground_state": {"method": "r²SCAN+rVV10", "program": "dft", "energy_above_hull_meV_per_atom": 70, "magnetic_order": "none"}, "notes_on_the_results": {"notes": ["By Löwdin's projections, Bi's p orbital along the axis of Vzz holds 1.33 electrons, and the two across it 1.38 each on average. These counts move charge from anions to cations, so they compare only between sites with like neighbours, and to about 0.03 electron. In our tests an imbalance of under 0.2 electron followed the gradient poorly.", "Where the asymmetry is near 1, Vzz's sign and axis say little."]}, "run_times": {"this_property": ["r²SCAN+rVV10 single point with electric field gradients (20 atoms, 60 k-points, 800 eV cutoff): 52 s on 16 vCPUs (AMD EPYC).", "r²SCAN+rVV10 single point (20 atoms, 60 k-points): 34 s on 16 vCPUs (AMD EPYC).", "Together these used 23 vCPU-minutes."]}}